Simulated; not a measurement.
{"material": "amorphous SiO₂/largely crystalline HfO₂ with an oxide layer of 75% Mo and 25% La", "family": "dipole layers between amorphous silica and largely crystalline hafnia", "design": {"dopant": "Mo", "codopant": "La", "share": 25}, "added_cations_1e14_per_cm2": {"La": 1.81, "Mo": 5.44}, "method": "Learned potentials made this structure. NEP89 quenched the two films, and PET-MAD relaxed them, and then, with every mass set to 25 u, melted the middle of the stack at 5000 K, held it at 3200 K for 4.5 ps, cooled it to 1400 K in 9 ps and then to 100 K, and relaxed it. r²SCAN at 500 eV (PAW, Γ point, dipole correction) then relaxed it for up to 12 steps, towards 0.12 eV/Å. Atoms tagged 0 stayed where the potentials put them, and those tagged 2 moved as one body. The undoped stacks' and crystalline oxides' values were calculated beforehand in the DFT code, with the same PAW files. A threshold shift is the vacuum step of a blank, which is the same stack with a layer of HfO₂, less this stack's.", "check_against_measurements": "This method missed its check: for six elements, differences between mean shifts were 0.32 V off, where 0.25 was allowed and predicting no change gives 0.44. That supports a large change's direction, and not its size. The other quantities are unchecked. No measured shift was compared for Mo.", "limits": "There is no silicon channel, gate metal or fixed charge, and the layer was put at the interface by hand. The potentials have no explicit long-range electrostatics. PET-MAD's energies favour large dipoles more than r²SCAN's do, so it probably exaggerates differences between layers. The slab's free faces can set its gap. The melt's height is fixed by an assumed volume for each oxide, which the added thickness mostly repeats.", "note": "This is one small glass. Its step scatters from glass to glass by 0.6 to 1.2 V, depending on the layer, so only the mean of many is a prediction. A state's shares are as the DFT code divides it among the atoms, and another division would give other shares.", "zero_of_the_shifts": "The blank only adds HfO₂ to HfO₂, which should shift nothing, yet its vacuum step lies 0.26 ± 0.05 V from that of the stack with no layer, for an unknown cause. So the zero of these shifts is unsure by about that much, and those from the blank were mostly more negative than the measured ones.", "threshold_shift_of_all_cells_V": {"mean": -0.326, "standard_error": 0.084, "cells": 125, "mean_from_the_stack_with_no_layer": -0.053}, "r2SCAN": {"vacuum_step_hafnia_less_silica_eV": -0.55, "slab_gap_eV": 1.791, "highest_filled_state_shares": {"O": 0.96, "Si": 0.0, "Hf": 0.04, "Mo": 0.0, "La": 0.0}, "lowest_empty_state_shares": {"O": 0.38, "Si": 0.01, "Hf": 0.01, "Mo": 0.6, "La": 0.0}, "threshold_shift_V": -0.595, "largest_force_left_eV_per_angstrom": 0.117, "dopants": {"La": {"effective_coordination_number": 5.97, "oxygen_bond_angstrom": 2.433, "share_of_its_oxygens_on_Si": 0.14, "share_of_its_oxygens_on_Hf": 0.57}, "Mo": {"effective_coordination_number": 3.98, "oxygen_bond_angstrom": 1.779, "share_of_its_oxygens_on_Si": 0.17, "share_of_its_oxygens_on_Hf": 0.38}}, "Si_O_Si_bridges": 46, "oxygens_on_one_Si": 4, "O_O_bonds": 0}, "structure_from_the_learned_potentials": {"cell_angstrom": [10.5, 10.5, 30.0], "elements": "O O O O O O O O O Si O O Si Si O Si Si Si O O O O O O O Si O O O O O Si O O O O O O O O O O Si Si Si O Si O O O Si O O O Si Si O O Si Si Si O Si O Si Si O O Si O Si Si O Hf O O Hf Hf Hf O O Hf Hf O O O O Hf O O O O Hf Hf Hf Hf Hf O O O O Hf Hf O O O Hf O Hf O O O Hf Hf O O Hf O O Hf O Hf O O O Hf Hf O O O O O O Hf O O O O O O O O O O Mo O O O Mo O Mo O O Mo O La O Mo O O O O O O O La O O O O O O Mo", "tags": "01101110110101000101001000100111001000011100110111111101000100000100111121112212122111121122111111222112222212221121222222121221111122122212111111111111111111111111111111111", "positions_angstrom": [[2.528, 2.356, 7.548], [2.866, 8.235, 10.646], [9.132, 0.629, 10.369], [9.384, 2.866, 5.276], [1.091, 2.282, 9.918], [0.561, 4.444, 11.455], [7.104, 10.487, 21.373], [5.701, 1.542, 7.934], [4.306, 2.151, 10.042], [1.621, 7.999, 9.672], [9.777, 0.232, 5.545], [0.761, 6.793, 10.321], [1.121, 2.605, 8.322], [6.493, 2.489, 13.329], [4.651, 5.591, 5.006], [5.046, 5.304, 8.16], [5.757, 1.38, 6.321], [9.728, 9.784, 9.601], [10.267, 6.33, 7.361], [6.909, 10.403, 11.695], [6.161, 8.542, 7.663], [0.676, 4.146, 8.166], [4.923, 8.744, 12.303], [8.3, 8.687, 5.994], [2.06, 7.514, 8.146], [2.782, 2.344, 5.93], [3.456, 0.215, 11.484], [6.246, 7.569, 5.22], [6.214, 5.723, 7.128], [6.926, 7.36, 10.111], [0.82, 9.434, 9.699], [10.22, 5.687, 10.84], [2.756, 3.814, 5.242], [6.211, 10.37, 5.846], [6.981, 2.046, 10.037], [10.495, 1.789, 7.481], [9.468, 9.701, 8.0], [2.093, 6.323, 5.837], [4.251, 1.66, 5.708], [5.024, 9.239, 9.777], [0.184, 2.141, 12.536], [7.471, 8.08, 12.628], [6.706, 8.83, 6.166], [8.045, 3.649, 5.862], [4.027, 9.255, 11.06], [10.409, 3.682, 17.586], [3.29, 5.213, 5.824], [9.051, 8.614, 10.466], [4.495, 8.21, 17.427], [4.775, 6.656, 9.009], [3.89, 1.777, 11.541], [5.625, 4.062, 8.999], [5.149, 2.043, 12.52], [9.055, 6.353, 11.755], [1.117, 7.121, 6.875], [7.764, 1.162, 11.12], [1.428, 1.684, 5.281], [7.371, 4.934, 5.034], [9.78, 4.975, 8.127], [1.121, 2.924, 11.419], [6.162, 5.963, 5.523], [6.855, 2.518, 5.885], [9.676, 9.382, 6.429], [8.59, 4.231, 7.302], [10.389, 1.69, 5.849], [5.76, 7.951, 9.117], [3.717, 4.89, 7.354], [0.492, 8.458, 6.184], [6.362, 9.294, 12.77], [9.277, 5.174, 9.62], [5.657, 2.466, 9.234], [8.102, 7.566, 11.211], [3.534, 9.071, 24.994], [7.227, 4.029, 19.486], [3.952, 6.149, 18.904], [8.918, 3.13, 20.381], [1.785, 2.67, 24.564], [1.785, 7.919, 24.562], [2.961, 9.656, 17.673], [7.037, 6.63, 24.93], [6.361, 9.631, 14.322], [3.534, 5.255, 23.464], [5.285, 7.918, 24.562], [9.425, 0.489, 14.722], [4.355, 5.198, 16.454], [2.634, 2.721, 11.962], [7.012, 5.268, 21.22], [0.038, 0.005, 23.463], [1.499, 5.443, 19.245], [9.363, 8.451, 17.152], [0.033, 3.821, 24.988], [5.284, 9.385, 23.174], [10.271, 9.4, 18.49], [4.822, 1.888, 19.061], [5.25, 6.351, 20.628], [2.037, 1.248, 20.876], [8.623, 1.15, 20.675], [2.129, 8.49, 16.076], [0.036, 6.631, 24.93], [3.536, 1.381, 24.936], [1.786, 4.134, 23.172], [1.456, 2.109, 17.695], [5.361, 9.545, 20.825], [8.787, 9.389, 23.17], [1.787, 1.408, 22.982], [8.788, 6.66, 22.976], [8.785, 2.668, 24.557], [0.036, 9.072, 24.988], [8.564, 6.889, 20.83], [7.032, 3.819, 24.983], [5.282, 1.406, 22.976], [7.036, 1.379, 24.927], [10.373, 4.423, 19.745], [3.158, 4.342, 19.512], [5.285, 6.657, 22.979], [4.129, 7.988, 20.786], [5.283, 2.669, 24.557], [8.784, 4.138, 23.169], [8.79, 1.409, 22.974], [0.034, 5.254, 23.462], [1.788, 6.656, 22.979], [7.035, 0.003, 23.461], [0.121, 0.467, 21.253], [3.535, 3.822, 24.99], [1.736, 8.728, 18.897], [7.034, 5.254, 23.462], [3.535, 0.004, 23.468], [3.553, 2.598, 20.602], [5.24, 4.038, 19.361], [3.864, 5.6, 13.642], [3.544, 5.364, 21.319], [3.52, 10.472, 21.387], [1.788, 9.383, 23.17], [8.786, 7.921, 24.558], [6.754, 7.884, 20.805], [3.535, 6.629, 24.934], [0.035, 1.38, 24.934], [5.282, 4.136, 23.168], [9.872, 8.179, 20.145], [7.036, 9.07, 24.987], [5.594, 1.842, 17.136], [9.098, 5.77, 15.872], [7.57, 3.845, 17.38], [1.119, 2.291, 15.584], [5.812, 0.517, 15.955], [1.443, 0.125, 13.954], [6.864, 9.95, 16.792], [10.339, 8.171, 14.248], [4.613, 4.537, 14.708], [3.703, 3.117, 14.72], [5.211, 6.612, 17.388], [2.726, 0.836, 18.886], [1.07, 0.161, 17.242], [0.233, 1.476, 14.281], [1.116, 2.74, 19.674], [8.168, 8.171, 15.364], [4.999, 10.333, 19.064], [1.468, 8.772, 14.449], [4.097, 10.49, 16.005], [9.22, 3.117, 15.012], [9.171, 0.461, 18.944], [10.371, 5.604, 21.357], [8.782, 5.541, 19.255], [7.818, 2.189, 12.415], [6.328, 6.742, 16.007], [1.814, 7.303, 20.692], [6.264, 4.026, 13.863], [3.178, 3.075, 17.876], [6.611, 1.637, 14.693], [6.754, 2.047, 19.752], [2.409, 7.954, 13.331], [6.407, 6.34, 18.707], [9.045, 4.138, 16.413]]}, "structure_after_r2SCAN": {"cell_angstrom": [10.5, 10.5, 30.0], "elements": "O O O O O O O O O Si O O Si Si O Si Si Si O O O O O O O Si O O O O O Si O O O O O O O O O O Si Si Si O Si O O O Si O O O Si Si O O Si Si Si O Si O Si Si O O Si O Si Si O Hf O O Hf Hf Hf O O Hf Hf O O O O Hf O O O O Hf Hf Hf Hf Hf O O O O Hf Hf O O O Hf O Hf O O O Hf Hf O O Hf O O Hf O Hf O O O Hf Hf O O O O O O Hf O O O O O O O O O O Mo O O O Mo O Mo O O Mo O La O Mo O O O O O O O La O O O O O O Mo", "tags": "01101110110101000101001000100111001000011100110111111101000100000100111121112212122111121122111111222112222212221121222222121221111122122212111111111111111111111111111111111", "positions_angstrom": [[2.528, 2.356, 7.548], [2.907, 8.224, 10.645], [9.182, 0.608, 10.343], [9.384, 2.866, 5.276], [1.124, 2.265, 9.91], [0.585, 4.395, 11.465], [7.349, 10.343, 21.277], [5.701, 1.542, 7.934], [4.358, 2.142, 10.056], [1.657, 7.974, 9.683], [9.777, 0.232, 5.545], [0.825, 6.742, 10.323], [1.121, 2.605, 8.322], [6.577, 2.466, 13.294], [4.651, 5.591, 5.006], [5.046, 5.304, 8.16], [5.757, 1.38, 6.321], [9.762, 9.76, 9.594], [10.267, 6.33, 7.361], [6.974, 10.378, 11.66], [6.161, 8.542, 7.663], [0.676, 4.146, 8.166], [4.986, 8.748, 12.315], [8.3, 8.687, 5.994], [2.06, 7.514, 8.146], [2.782, 2.344, 5.93], [3.497, 0.195, 11.482], [6.246, 7.569, 5.22], [6.214, 5.723, 7.128], [6.97, 7.319, 10.079], [0.846, 9.4, 9.697], [10.269, 5.65, 10.848], [2.756, 3.814, 5.242], [6.211, 10.37, 5.846], [7.033, 2.03, 9.996], [10.495, 1.789, 7.481], [9.468, 9.701, 8.0], [2.093, 6.323, 5.837], [4.251, 1.66, 5.708], [5.07, 9.216, 9.794], [0.261, 2.035, 12.499], [7.523, 8.044, 12.59], [6.706, 8.83, 6.166], [8.045, 3.649, 5.862], [4.072, 9.235, 11.077], [10.652, 3.59, 17.462], [3.29, 5.213, 5.824], [9.088, 8.577, 10.435], [4.782, 8.119, 17.41], [4.782, 6.652, 9.012], [3.946, 1.751, 11.553], [5.64, 4.059, 8.985], [5.225, 1.972, 12.515], [9.11, 6.334, 11.752], [1.117, 7.121, 6.875], [7.815, 1.145, 11.085], [1.428, 1.684, 5.281], [7.371, 4.934, 5.034], [9.78, 4.975, 8.127], [1.174, 2.882, 11.422], [6.162, 5.963, 5.523], [6.855, 2.518, 5.885], [9.676, 9.382, 6.429], [8.59, 4.231, 7.302], [10.389, 1.69, 5.849], [5.789, 7.932, 9.12], [3.717, 4.89, 7.354], [0.492, 8.458, 6.184], [6.447, 9.273, 12.749], [9.305, 5.168, 9.626], [5.69, 2.465, 9.233], [8.148, 7.526, 11.183], [3.78, 8.918, 24.902], [7.468, 3.902, 19.398], [4.196, 6.015, 18.811], [9.164, 2.998, 20.27], [2.031, 2.517, 24.472], [2.032, 7.766, 24.47], [3.235, 9.54, 17.638], [7.283, 6.477, 24.839], [6.51, 9.611, 14.294], [3.78, 5.102, 23.372], [5.532, 7.765, 24.471], [9.576, 0.358, 14.728], [4.483, 5.156, 16.385], [2.693, 2.708, 11.956], [7.264, 5.124, 21.127], [0.285, -0.148, 23.371], [1.735, 5.323, 19.144], [9.627, 8.332, 17.09], [0.279, 3.667, 24.896], [5.53, 9.232, 23.083], [10.531, 9.276, 18.44], [5.063, 1.769, 19.022], [5.497, 6.212, 20.552], [2.279, 1.114, 20.792], [8.856, 1.024, 20.596], [2.39, 8.397, 16.026], [0.282, 6.478, 24.838], [3.783, 1.227, 24.845], [2.032, 3.981, 23.08], [1.696, 1.987, 17.626], [5.608, 9.399, 20.744], [9.034, 9.236, 23.079], [2.034, 1.255, 22.89], [9.035, 6.507, 22.884], [9.031, 2.515, 24.465], [0.282, 8.919, 24.896], [8.809, 6.747, 20.751], [7.279, 3.666, 24.892], [5.528, 1.253, 22.884], [7.283, 1.226, 24.836], [10.605, 4.303, 19.638], [3.391, 4.215, 19.408], [5.531, 6.504, 22.887], [4.379, 7.843, 20.678], [5.53, 2.516, 24.466], [9.031, 3.984, 23.077], [9.037, 1.256, 22.883], [0.281, 5.101, 23.37], [2.034, 6.503, 22.887], [7.282, -0.15, 23.37], [0.366, 0.318, 21.155], [3.782, 3.668, 24.898], [2.0, 8.61, 18.83], [7.28, 5.101, 23.37], [3.782, -0.15, 23.376], [3.775, 2.486, 20.534], [5.481, 3.906, 19.268], [3.886, 5.498, 13.573], [3.785, 5.228, 21.219], [3.761, 10.334, 21.291], [2.034, 9.23, 23.078], [9.033, 7.768, 24.467], [7.004, 7.736, 20.722], [3.781, 6.476, 24.842], [0.282, 1.226, 24.842], [5.529, 3.982, 23.076], [10.119, 8.034, 20.073], [7.282, 8.917, 24.896], [5.817, 1.757, 17.104], [9.304, 5.666, 15.784], [7.808, 3.722, 17.281], [1.291, 2.162, 15.537], [6.034, 0.443, 15.916], [1.581, 0.064, 13.924], [7.127, 9.886, 16.725], [10.537, 8.113, 14.264], [4.706, 4.494, 14.643], [3.844, 3.044, 14.679], [5.442, 6.5, 17.327], [2.983, 0.73, 18.813], [1.314, 0.04, 17.201], [0.331, 1.404, 14.264], [1.342, 2.616, 19.588], [8.358, 8.113, 15.352], [5.238, 10.206, 18.995], [1.664, 8.726, 14.436], [4.332, 10.39, 15.958], [9.442, 3.014, 14.899], [9.414, 0.333, 18.869], [10.612, 5.447, 21.261], [9.021, 5.422, 19.15], [7.891, 2.178, 12.36], [6.529, 6.614, 15.913], [2.059, 7.156, 20.613], [6.351, 4.015, 13.761], [3.406, 2.949, 17.786], [6.753, 1.63, 14.655], [6.996, 1.924, 19.69], [2.574, 7.904, 13.293], [6.651, 6.189, 18.626], [9.275, 4.036, 16.319]]}, "run_times": ["melt and quench of 2 cells with the learned potential PET-MAD, 64 runs (173 atoms): 2,351 to 5,609 s each on 4 vCPUs (AMD EPYC, Intel Xeon).", "r²SCAN relaxation, 127 runs (173 atoms): 161 to 933 s each on 16 vCPUs (AMD EPYC, Intel Xeon).", "HSE06 single point, 4 runs (173 atoms): 524 to 1,061 s each on 16 vCPUs (AMD EPYC, Intel Xeon)."]}